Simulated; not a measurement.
{"formula": "Sb2S3", "space_group": "P-1", "property": "surface energy and band edges", "of": {"face": "(0 1 0)", "termination": "S, with S at 0.15 Å and Sb at 0.41 Å beneath it as cut"}, "method": {"name": "r²SCAN+rVV10 on a slab, with HSE06 for the band edges that are marked so", "program": "dft", "known_error": "In our tests on ten faces, ionisation energies were on average 0.4 eV off in HSE06 and 0.8 in r²SCAN, and up to 1.1 and 1.7 too low (MgO), and seven faces' affinities 0.3 and 0.4 eV off on average, and up to 0.9 and 1.2; the surface energy is untested."}, "notes": ["Layers, chains or molecules can stay where the learned potential left them, with forces under the limit, so the outer atoms' moves are unsure.", "The cut breaks 3.1 Sb–S (2.45 Å) bonds per nm², for the two new faces together.", "The slab is bare and stoichiometric. A learned potential (PET-OMat) chose its cut and starting positions, from which r²SCAN+rVV10 relaxed it, with its middle held. A reconstruction may have been missed.", "The values leave out spin–orbit coupling.", "The remaining notes are on the crystal's structure and ground state.", "The gap in r²SCAN+rVV10 is typically 20 to 30% too narrow, by our tests."], "caution": "Some of these results are doubtful; see the notes after them.", "values": {"surface_energy_J_per_m2": 0.3, "ionisation_energy_eV": 6.3, "electron_affinity_eV": 4.35, "ionisation_energy_hse06_eV": 6.62, "electron_affinity_hse06_eV": 4.18, "gap_at_face_eV": 1.95, "tensile_surface_stress_averaged_over_directions_N_per_m": 0.1, "outer_atoms_move_out_from_slab_middle_A": {"S": 0.45}}, "structure": {"cell": {"a": 6.211, "b": 8.804, "c": 10.501, "alpha": 100.19, "beta": 97.85, "gamma": 89.09}, "sites": [["Sb", "2i", 0.0624, 0.1378, 0.1507], ["Sb", "2i", 0.1632, 0.8184, 0.3454], ["Sb", "2i", 0.42, 0.6965, 0.6632], ["Sb", "2i", 0.3882, 0.3664, 0.8343], ["S", "2i", 0.0593, 0.0904, 0.3766], ["S", "2i", 0.0383, 0.27, 0.8752], ["S", "2i", 0.2321, 0.394, 0.2366], ["S", "2i", 0.2777, 0.4308, 0.6141], ["S", "2i", 0.3106, 0.7678, 0.8841], ["S", "2i", 0.4879, 0.892, 0.2608]], "relaxed_in": "r²SCAN+rVV10", "starting_structure": "a guess, made by putting other elements into another crystal's structure, and relaxing or resizing it with learned potentials", "slab": {"atoms": 60, "thickness_A": 26.0, "surface_cell": {"a": 6.21, "b": 10.5, "gamma": 82.1}}}, "ground_state": {"method": "r²SCAN+rVV10", "program": "dft", "energy_above_hull_meV_per_atom": 39, "magnetic_order": "none"}, "notes_on_the_results": {"notes": ["Relaxing forms new Sb–S bonds of 2.49 Å in place of severed ones.", "It moves S atoms by up to 1.3 Å, so the values are of a face that has rearranged, and may no longer end as it was cut.", "The remaining notes are on the crystal's structure and ground state.", "The crystal lies 39 meV per atom above another structure of this formula, one from the Materials Project in space group Pnma, whose strongest bonds, judged by their lengths, form chains."]}, "run_times": {"this_property": ["The learned potential PET-OMat, first guess at the structure, which DFT may not use (20 atoms): 14 s on 4 vCPUs (AMD EPYC).", "The learned potential PET-OMat, screening and relaxations of candidate slabs, 3 runs (at most 128 atoms): from 92 s (1 face) to 11 min (16 faces) on 16 vCPUs (AMD EPYC), summing to 15 min.", "r²SCAN+rVV10 relaxation in a fixed cell, 8 runs (6 k-points, cell with vacuum): from 13 s (20 atoms, 4 steps) to 88 s (60 atoms, 9 steps) on 16 vCPUs (AMD EPYC), summing to 4.5 min.", "r²SCAN+rVV10 single point, 12 runs: from 6 s (20 atoms, 24 k-points) to 29 s (60 atoms, 8 k-points, cell with vacuum) on 16 vCPUs (AMD EPYC), summing to 3.1 min.", "r²SCAN+rVV10 single point, 2 runs (20 atoms, 4 k-points, cell with vacuum): 12 to 13 s each on 4 vCPUs (AMD EPYC).", "r²SCAN+rVV10 single point with band energies, 5 runs: from 8 s (20 atoms, 24 k-points, bands at 1 k-point) to 73 s (60 atoms, 8 k-points, bands at 17 k-points, cell with vacuum) on 16 vCPUs (AMD EPYC), summing to 3.8 min.", "r²SCAN+rVV10 single point with band energies (20 atoms, 12 k-points, bands at 1 k-point): 11 s on 4 vCPUs (AMD EPYC).", "HSE06 single point with band energies (20 atoms, 24 k-points, bands at 4 k-points): 29 s on 32 vCPUs (AMD EPYC).", "HSE06 single point, 3 runs (4 k-points, cell with vacuum): from 14 s (20 atoms) to 69 s (40 atoms) on 16 vCPUs (AMD EPYC), summing to 1.7 min.", "Together these used 7.7 vCPU-hours.", "These runs were for 4 cuts of its faces together."]}}